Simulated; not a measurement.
{"formula": "ThAs8O18", "space_group": "C2/c", "property": "electric field gradients and quadrupole couplings", "method": {"name": "r²SCAN", "program": "dft", "known_error": "In our tests on 74 crystals, 83 quadrupole couplings of various elements lay typically 10% from the measured ones, and within 25% four times in five, though small ones can be far off."}, "notes": ["The gradients are for atoms at rest. Vzz is the tensor's principal value of largest size. A coupling is the size of eQVzz/h, for the isotope's tabulated quadrupole moment Q (Stone, IAEA, INDC(NDS)-0833, 2021). A site's number counts its element's sites in the structure's order.", "Spin–orbit coupling is left out, which can move the gradients at and beside Th. In our tests it moved some heavy elements' by next to nothing, and Bi's in Bi₂Se₃ by over half.", "We haven't compared a gradient at Th with measurement, so the known error doesn't cover it.", "The remaining notes are on the crystal's structure and ground state.", "The gap in r²SCAN is typically 20 to 30% too narrow, by our tests."], "caution": "Some of these results are doubtful; see the notes after them.", "structure": {"cell": {"a": 18.35, "b": 5.23, "c": 17.497, "beta": 99.5}, "sites": [["Th", "4e", 0, 0.2175, 0.25], ["As", "8f", 0.001, 0.276, 0.5929], ["As", "8f", 0.1227, 0.3198, 0.4832], ["As", "8f", 0.1503, 0.2859, 0.7765], ["As", "8f", 0.1899, 0.3592, 0.1388], ["O", "8f", 0.033, 0.0302, 0.8648], ["O", "8f", 0.041, 0.4872, 0.1483], ["O", "8f", 0.0643, 0.1506, 0.5404], ["O", "8f", 0.07, 0.3838, 0.9774], ["O", "8f", 0.0992, 0.486, 0.3074], ["O", "8f", 0.1056, 0.0351, 0.7342], ["O", "8f", 0.1914, 0.4252, 0.5599], ["O", "8f", 0.2084, 0.4016, 0.716], ["O", "8f", 0.2117, 0.1964, 0.8575]], "relaxed_in": "r²SCAN", "starting_structure": "a measured one from the Crystallography Open Database"}, "values": {"sites": {"Th": {"Vzz_1e21_V_per_m2": -9.97, "asymmetry": 0.4, "isotope": "229Th", "quadrupole_coupling_size_MHz": 750, "highest_NQR_line_MHz": 218}, "As1": {"Vzz_1e21_V_per_m2": -9.85, "asymmetry": 0.58, "Vzz_axis": "at 26° to its shortest bond (to O)", "isotope": "75As", "quadrupole_coupling_size_MHz": 74.1, "highest_NQR_line_MHz": 39.1}, "As2": {"Vzz_1e21_V_per_m2": -28.0, "asymmetry": 0.19, "Vzz_axis": "at 58° to its shortest bond (to O)", "isotope": "75As", "quadrupole_coupling_size_MHz": 210, "highest_NQR_line_MHz": 106}, "As3": {"Vzz_1e21_V_per_m2": -9.47, "asymmetry": 0.88, "Vzz_axis": "at 27° to its shortest bond (to O)", "isotope": "75As", "quadrupole_coupling_size_MHz": 71.2, "highest_NQR_line_MHz": 39.9}, "As4": {"Vzz_1e21_V_per_m2": -24.8, "asymmetry": 0.25, "Vzz_axis": "at 50° to its shortest bond (to O)", "isotope": "75As", "quadrupole_coupling_size_MHz": 187, "highest_NQR_line_MHz": 94.3}, "O1": {"Vzz_1e21_V_per_m2": 14.1, "asymmetry": 0.1, "isotope": "17O", "quadrupole_coupling_size_MHz": 8.72, "highest_NQR_line_MHz": 2.61}, "O2": {"Vzz_1e21_V_per_m2": 14.0, "asymmetry": 0.14, "isotope": "17O", "quadrupole_coupling_size_MHz": 8.67, "highest_NQR_line_MHz": 2.59}, "O3": {"Vzz_1e21_V_per_m2": 14.5, "asymmetry": 0.49, "isotope": "17O", "quadrupole_coupling_size_MHz": 9.0, "highest_NQR_line_MHz": 2.59}, "O4": {"Vzz_1e21_V_per_m2": 14.1, "asymmetry": 0.57, "isotope": "17O", "quadrupole_coupling_size_MHz": 8.71, "highest_NQR_line_MHz": 2.47}, "O5": {"Vzz_1e21_V_per_m2": 13.8, "asymmetry": 0.09, "isotope": "17O", "quadrupole_coupling_size_MHz": 8.55, "highest_NQR_line_MHz": 2.56}, "O6": {"Vzz_1e21_V_per_m2": 14.2, "asymmetry": 0.06, "isotope": "17O", "quadrupole_coupling_size_MHz": 8.76, "highest_NQR_line_MHz": 2.63}, "O7": {"Vzz_1e21_V_per_m2": 12.4, "asymmetry": 0.35, "isotope": "17O", "quadrupole_coupling_size_MHz": 7.7, "highest_NQR_line_MHz": 2.26}, "O8": {"Vzz_1e21_V_per_m2": 13.7, "asymmetry": 0.64, "isotope": "17O", "quadrupole_coupling_size_MHz": 8.47, "highest_NQR_line_MHz": 2.38}, "O9": {"Vzz_1e21_V_per_m2": 13.8, "asymmetry": 0.67, "isotope": "17O", "quadrupole_coupling_size_MHz": 8.55, "highest_NQR_line_MHz": 2.39}}}, "ground_state": {"method": "r²SCAN", "program": "dft", "energy_above_hull_meV_per_atom": 0, "magnetic_order": "none"}, "notes_on_the_results": {"notes": ["By Löwdin's projections, As1's p orbital along the axis of Vzz holds 0.65 electrons, and the two across it 0.66 each on average; As2's p orbital along the axis of Vzz holds 0.93 electrons, and the two across it 0.53 each on average; As4's p orbital along the axis of Vzz holds 0.88 electrons, and the two across it 0.55 each on average. These counts move charge from anions to cations, so they compare only between sites with like neighbours, and to about 0.03 electron. In our tests such counts followed large changes of a gradient, but not always those of about 10%.", "Where the asymmetry is near 1, Vzz's sign and axis say little."]}, "run_times": {"this_property": ["r²SCAN single point with electric field gradients (54 atoms, 60 k-points): 33 s on 16 vCPUs (AMD EPYC).", "r²SCAN single point (54 atoms, 60 k-points): 54 s on 16 vCPUs (AMD EPYC).", "Together these used 23 vCPU-minutes."]}}